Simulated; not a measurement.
{"step": "CH3N(CH)CH2* → CH3N(CH)CH* + H*", "face": "RhAl(110)", "about": "Part of a network of reactions for the thermal atomic layer deposition of RhAl on itself. The slab was cut from the crystal at rev-vdW-DF2's lattice (a = 2.990 Å), and is 6.4 Å thick, with its lowest 50% of atoms held and Al and Rh outermost. In rev-vdW-DF2 it had the lowest surface energy of 8 endings of 5 low-index faces that aren't polar, each in its smallest cell, at chemical potentials midway between those of the film's equilibria with its two neighbouring solids. In rev-vdW-DF2's tests of this slab with Cl, CO and an adatom, a finer k-mesh than the energies' moved an energy of adsorption by up to 0.04 eV (2.3%), a wider cell (where the site was the same) by 0.009 eV (0.5%), and more held layers by 0.06 eV (3.7%), where the percentages are of those energies' mean size.", "method": "Plane-wave PAW DFT in our DFT code. rev-vdW-DF2 made the structures and vibrations, from starts that learned potentials proposed, and r²SCAN+rVV10, optB88-vdW and RPBE are single points on those structures. optB88-vdW is close kin to rev-vdW-DF2, so their agreement shows little, and RPBE has no dispersion, so it binds large fragments too weakly. A star marks what is adsorbed. Each fragment is alone in its cell on a clean face, where a film that grows is crowded and rough. Energies are electronic, with no zero-point energy unless they say so. The slab is Al32Rh32, with its lowest 32 atoms held, in a cell of 1.01 nm² by 25 Å, with a dipole correction. Its k-mesh is 2×2 shifted for structures and 3×3 for energies, which are extrapolated from a Gaussian smearing of 0.2 eV. Each energy had a search for lower electronic states. rev-vdW-DF2's also tested for a magnet, and the other methods have spin only where it found one. Wavenumbers are with the slab held still, so by the reduced mass the stretch of a bond to one of its atoms is too low, by up to about half where that atom is much the lighter. Reactants and products are each at their lowest found, and apart, from runs that aren't among those timed here. Atoms count as bonded within 1.22 times the sum of their covalent radii plus 0.1 Å, and hollows of different stacking aren't told apart.", "search": "The learned potential PET-MAD began 18 scans and 40 guesses with the bonds half made, and refined the lowest, which it also tried at 24 other places. Another learned potential climbed from 32 copies of the lowest tops. DFT tried 2 of the lowest paths, and a lower one may exist. Moves between sites and conformers are taken to be faster than the step. One calculator jumped between all these structures, which is the likely cause of any warning on its trajectory's energy.", "known_errors": ["Against 15 barriers of small molecules on Ru, Rh, Ir and NiAl, derived from measurements (three are those of functionals that match molecular beams, one of them RPBE), the mean absolute error was 0.41 eV (46% of the mean size) in rev-vdW-DF2, 0.50 (55%) in r²SCAN+rVV10, 0.35 (39%) in optB88-vdW and 0.16 (18%) in RPBE. On average rev-vdW-DF2 put the 7 from the gas 0.56 eV (77%) too low, the 5 splittings on the surface 0.29 eV (31%) too low and the 3 recombinations 0.28 eV (22%) too high. In rev-vdW-DF2, 29 differences between them of over 0.2 eV (0.87 on average) were 58% off, and 86% had the right sign. So rev-vdW-DF2 missed our pass mark (0.2 eV and 25%, with differences under 50% off and 85% right in sign). RPBE met it. Trends between faces are barely tested. No measured case had a halogen, a precursor or a large ligand, or was on Mo or a silicide.", "A random 162 steps were searched again on PET-MAD alone, about three times as hard and from another seed. In rev-vdW-DF2 its top was over 0.1 eV lower (about 14% of a typical barrier) in 24, and that much higher in 11. Only 10 of the lower ones were converged saddles that lead to the products, and those were at most 0.5 eV lower.", "As a test of the program alone, VASP made r²SCAN+rVV10 single points on the same structures for 1099 steps of smaller fragments without spin. Its barriers differed from our DFT code's by a mean 0.004 eV (0.6% of their mean size), and by at most 0.03."], "outcome": "The top is a saddle that was converged on DFT's forces, with a negative curvature along its mode. DFT relaxations from its two sides gave the structures before and after it. Those could stop at 0.05 eV/Å, so either may be a shelf and no true minimum.", "top_above_the_reactants_eV": {"rev-vdW-DF2": 0.75, "r²SCAN+rVV10": 0.75, "optB88-vdW": 0.8, "RPBE": 0.9, "range": "0.15 eV, 19% of their mean size (0.05 eV without RPBE)"}, "reaction_energy_eV": {"rev-vdW-DF2": 0.26, "r²SCAN+rVV10": 0.26, "optB88-vdW": 0.32, "RPBE": 0.43, "range": "0.17 eV, 54% of their mean size (0.06 eV without RPBE)", "signs": "agree"}, "rates": {"about": "By transition-state theory, at kT/h over the highest in free energy of the top and the two sides, with no tunnelling, diffusion or count of equivalent paths. Where two fragments meet, a constant is per site, and is to be multiplied by both coverages. The adsorbate's atoms vibrate harmonically on a rigid slab, with imaginary modes and those under 50 cm⁻¹ raised to that, which understates the entropy of what is loosely bound.", "°C": [200, 300, 400], "forward": {"rev-vdW-DF2_zero_point_change_to_the_top_eV": -0.14, "rev-vdW-DF2_prefactor_over_the_top_at_300_°C_per_s": "2.7e+12", "log10_rate_constant_per_s": {"rev-vdW-DF2": [5.9, 7.1, 7.9], "r²SCAN+rVV10": [5.9, 7.1, 7.9], "optB88-vdW": [5.3, 6.6, 7.5], "RPBE": [4.2, 5.7, 6.7], "range": [1.7, 1.4, 1.2], "range_without_RPBE": [0.6, 0.5, 0.4]}}, "backward": {"rev-vdW-DF2_zero_point_change_to_the_top_eV": 0.02, "rev-vdW-DF2_prefactor_over_the_top_at_300_°C_per_s": "8.2e+12", "log10_rate_constant_per_s": {"rev-vdW-DF2": [7.6, 8.5, 9.2], "r²SCAN+rVV10": [7.5, 8.4, 9.1], "optB88-vdW": [7.5, 8.5, 9.2], "RPBE": [7.6, 8.6, 9.2], "range": [0.1, 0.2, 0.1], "range_without_RPBE": [0.1, 0.1, 0.1]}}}, "in_rev-vdW-DF2": {"apart": {"CH3N(CH)CH2*": "C to 1 Rh (×2)", "CH3N(CH)CH*": "C to 1 Al and 1 Rh; C to 1 Rh", "H*": "H to 1 Al and 2 Rh"}, "along_the_path": {"before": {"eV_against_the_top_on_the_structures_mesh": -0.45, "parting_C4–H5_Å": 1.14, "bonded": "C to 1 Rh; C to 1 Al and 1 Rh"}, "top": {"eV_against_the_top_on_the_structures_mesh": 0.0, "parting_C4–H5_Å": 1.66, "bonded": "C to 1 Rh; C to 1 Al and 1 Rh; H to 1 Rh"}, "after": {"eV_against_the_top_on_the_structures_mesh": -0.29, "parting_C4–H5_Å": 2.53, "bonded": "C to 1 Rh; C to 1 Al and 1 Rh; H to 1 Al and 1 Rh"}}, "at_the_top": {"bonds_to_the_slab_Å": {"C1–Rh(s)": [1.99], "C4–Al(s)": [2.07], "C4–Rh(s)": [2.21], "H5–Rh(s)": [1.62]}, "own_bonds_Å": {"C1–N3": 1.33, "N3–C4": 1.43, "N3–C7": 1.47}, "bader_charge_e": -0.64, "bader_charges_e": {"C1": 0.35, "N3": -1.14, "C4": -0.28, "C7": 0.32}, "work_function_eV": {"clean": 5.05, "with_it": 3.88}, "d_band_centre_of_the_bonded_atoms_when_clean_eV": -1.61, "largest_move_of_a_slab_atom_Å": 0.16, "wavenumbers_cm-1": "817i 68 135 153 202 278 295 329 457 578 605 697 819 878 901 1036 1097 1117 1237 1312 1383 1427 1437 1480 1856 2948 3008 3016 3021 3055", "structure_Å": "C1 0.00 0.00 1.89; H2 0.23 0.80 2.61; N3 -0.23 -1.16 2.48; C4 -0.47 -2.34 1.71; H5 -2.12 -2.19 1.56; H6 -0.55 -3.21 2.37; C7 -0.17 -1.34 3.94; H8 0.12 -0.39 4.41; H9 0.58 -2.11 4.18; H10 -1.15 -1.66 4.32; Rh(s) -0.14 0.19 -0.09; Al(s) 0.82 -2.41 0.09; Rh(s) -1.83 -2.26 -0.04"}}, "run_times": ["a search for a fragment's poses with the learned potential PET-MAD (74 atoms): 284 s on 16 vCPUs (AMD EPYC).", "a search for a step's saddles with the learned potential PET-MAD (74 atoms): 302 s on 16 vCPUs (AMD EPYC).", "rev-vdW-DF2 search for a saddle and its ends in our DFT code, with the learned potential PET-MAD choosing the steps (74 atoms): 795 s on 16 vCPUs (Intel Xeon).", "rev-vdW-DF2 relaxation of a slab in our DFT code (64 atoms): 21 s on 16 vCPUs (AMD EPYC).", "rev-vdW-DF2 single point on a slab in our DFT code, with a search for lower electronic states, 3 runs (64 to 74 atoms): 12 to 193 s each on 16 vCPUs (AMD EPYC).", "r²SCAN+rVV10 single point on a slab in our DFT code, with a search for lower electronic states, 2 runs (64 to 74 atoms): 72 to 115 s each on 16 vCPUs (AMD EPYC).", "optB88-vdW single point on a slab in our DFT code, with a search for lower electronic states, 2 runs (64 to 74 atoms): 21 to 52 s each on 16 vCPUs (AMD EPYC).", "RPBE single point on a slab in our DFT code, with a search for lower electronic states, 2 runs (64 to 74 atoms): 18 to 33 s each on 16 vCPUs (AMD EPYC).", "searches for saddles and their ends with a learned potential, and not DFT (74 atoms): 32 s on one shared H100.", "rev-vdW-DF2 force constants of an adsorbate by finite differences in our DFT code, 2 runs (74 atoms): 305 to 572 s each on 16 vCPUs (AMD EPYC, Intel Xeon)."]}